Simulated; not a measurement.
{"material": "amorphous SiO₂/largely crystalline HfO₂ with an oxide layer of 75% Nb and 25% Ca", "family": "dipole layers between amorphous silica and largely crystalline hafnia", "design": {"dopant": "Ca", "codopant": "Nb", "share": 75}, "added_cations_1e14_per_cm2": {"Ca": 1.81, "Nb": 5.44}, "method": "Learned potentials made this structure. NEP89 quenched the two films, and PET-MAD relaxed them, and then, with every mass set to 25 u, melted the middle of the stack at 5000 K, held it at 3200 K for 4.5 ps, cooled it to 1400 K in 9 ps and then to 100 K, and relaxed it. r²SCAN at 500 eV (PAW, Γ point, dipole correction) then relaxed it for up to 12 steps, towards 0.12 eV/Å. Atoms tagged 0 stayed where the potentials put them, and those tagged 2 moved as one body. The undoped stacks' and crystalline oxides' values were calculated beforehand in the DFT code, with the same PAW files. A threshold shift is the vacuum step of a blank, which is the same stack with a layer of HfO₂, less this stack's.", "check_against_measurements": "This method missed its check: for six elements, differences between mean shifts were 0.32 V off, where 0.25 was allowed and predicting no change gives 0.44. That supports a large change's direction, and not its size. The other quantities are unchecked. No measured shift was compared for Ca. No measured shift was compared for Nb.", "limits": "There is no silicon channel, gate metal or fixed charge, and the layer was put at the interface by hand. The potentials have no explicit long-range electrostatics. PET-MAD's energies favour large dipoles more than r²SCAN's do, so it probably exaggerates differences between layers. The slab's free faces can set its gap. The melt's height is fixed by an assumed volume for each oxide, which the added thickness mostly repeats.", "note": "This is one small glass. Its step scatters from glass to glass by 0.6 to 1.2 V, depending on the layer, so only the mean of many is a prediction. A state's shares are as the DFT code divides it among the atoms, and another division would give other shares.", "zero_of_the_shifts": "The blank only adds HfO₂ to HfO₂, which should shift nothing, yet its vacuum step lies 0.26 ± 0.05 V from that of the stack with no layer, for an unknown cause. So the zero of these shifts is unsure by about that much, and those from the blank were mostly more negative than the measured ones.", "threshold_shift_of_all_cells_V": {"mean": -0.289, "standard_error": 0.073, "cells": 126, "mean_from_the_stack_with_no_layer": -0.029}, "r2SCAN": {"vacuum_step_hafnia_less_silica_eV": -0.763, "slab_gap_eV": 3.306, "highest_filled_state_shares": {"Si": 0.0, "O": 0.94, "Hf": 0.05, "Nb": 0.01, "Ca": 0.0}, "lowest_empty_state_shares": {"Si": 0.0, "O": 0.33, "Hf": 0.05, "Nb": 0.63, "Ca": 0.0}, "threshold_shift_V": -0.503, "largest_force_left_eV_per_angstrom": 0.075, "dopants": {"Ca": {"effective_coordination_number": 5.43, "oxygen_bond_angstrom": 2.381, "share_of_its_oxygens_on_Si": 0.44, "share_of_its_oxygens_on_Hf": 0.33}, "Nb": {"effective_coordination_number": 5.07, "oxygen_bond_angstrom": 1.946, "share_of_its_oxygens_on_Si": 0.11, "share_of_its_oxygens_on_Hf": 0.74}}, "Si_O_Si_bridges": 45, "oxygens_on_one_Si": 6, "O_O_bonds": 0}, "structure_from_the_learned_potentials": {"cell_angstrom": [10.5, 10.5, 29.0], "elements": "Si O Si O O O O O O Si O O Si O O O Si O O O Si O O O Si O O O O O Si O Si Si Si Si Si Si O O O O O Si Si O O O Si O O Si O Si Si O O Si O Si O O O O Si O O O O O Si O O O O Hf O O O O Hf O O Hf O Hf Hf O O O O O Hf O Hf O Hf O Hf Hf Hf O Hf O Hf O Hf O Hf O O Hf O O Hf O Hf O O O O O O Hf Hf Hf Hf O O O O Hf O O O O O O O O O Hf O O Nb O O Nb Nb O O O O O Nb O Ca Nb O O O O O O Ca O Nb O O", "tags": "1101011001111011100000001111101011110001110010010010100110011011100100011222211212221212111121121112121222112221121122111211122112222222111122121111111111111111111111111", "positions_angstrom": [[7.663, 4.774, 13.738], [4.05, 2.574, 16.703], [9.562, 9.841, 6.3], [10.05, 6.846, 11.17], [8.583, 8.67, 5.692], [8.043, 6.215, 12.92], [1.144, 1.537, 11.684], [3.155, 3.699, 7.856], [9.185, 4.072, 5.596], [1.851, 4.897, 13.34], [1.978, 0.003, 9.694], [0.488, 9.38, 11.502], [7.928, 8.506, 9.377], [2.905, 9.26, 7.588], [4.036, 8.931, 10.085], [5.988, 3.473, 9.853], [2.674, 9.113, 9.187], [1.441, 1.63, 7.291], [7.373, 2.01, 5.775], [2.531, 6.176, 7.305], [7.741, 3.559, 6.227], [5.068, 5.57, 7.585], [2.299, 7.861, 5.365], [6.284, 1.317, 8.047], [1.616, 0.057, 11.286], [1.226, 3.071, 9.597], [9.549, 8.595, 9.34], [7.227, 3.653, 12.551], [7.764, 0.15, 12.316], [8.574, 0.166, 7.317], [4.422, 9.722, 11.496], [7.752, 3.458, 7.882], [3.726, 4.995, 11.206], [6.95, 2.513, 8.948], [6.602, 4.272, 11.13], [7.064, 0.449, 10.92], [7.122, 0.737, 6.79], [2.515, 6.272, 5.688], [0.587, 4.054, 7.311], [2.837, 5.773, 12.332], [3.222, 3.426, 11.205], [3.504, 5.591, 9.715], [2.121, 0.061, 5.387], [1.067, 1.28, 5.722], [8.486, 6.393, 11.335], [4.037, 5.784, 5.211], [10.129, 0.573, 5.388], [1.592, 7.936, 9.614], [3.575, 5.255, 8.14], [0.416, 9.106, 6.812], [7.93, 5.07, 10.585], [7.108, 8.424, 6.391], [8.892, 4.284, 14.615], [5.492, 5.781, 6.025], [1.964, 9.177, 6.262], [7.229, 9.869, 9.738], [5.049, 8.831, 12.716], [1.657, 3.068, 8.027], [7.347, 8.009, 7.951], [1.631, 2.999, 11.169], [7.591, 7.594, 10.708], [6.373, 9.893, 6.232], [0.961, 4.0, 12.268], [0.615, 7.641, 16.41], [0.197, 8.176, 10.416], [0.985, 2.749, 5.013], [1.237, 5.369, 5.14], [7.709, 1.79, 10.203], [6.233, 7.219, 5.759], [6.572, 4.59, 5.699], [0.334, 4.105, 5.71], [6.256, 4.928, 14.578], [5.666, 1.878, 18.454], [2.315, 8.21, 22.166], [0.552, 3.277, 23.982], [4.064, 7.096, 22.453], [5.809, 5.69, 21.967], [8.131, 6.314, 16.091], [3.994, 9.574, 20.0], [7.568, 0.47, 23.918], [5.945, 5.749, 19.884], [4.06, 3.281, 23.98], [0.558, 0.468, 23.924], [4.057, 1.845, 22.455], [2.273, 1.56, 18.418], [0.564, 7.094, 22.46], [9.24, 5.381, 19.864], [7.555, 3.279, 23.977], [0.605, 4.316, 20.037], [2.166, 9.323, 18.111], [5.993, 10.166, 14.876], [9.779, 6.26, 18.142], [9.306, 4.429, 23.555], [6.826, 4.053, 17.218], [4.01, 8.185, 18.457], [2.302, 0.433, 21.97], [9.205, 0.103, 19.874], [2.324, 6.863, 18.476], [0.598, 2.942, 18.518], [2.306, 4.428, 23.555], [2.145, 0.12, 19.863], [5.807, 2.961, 22.16], [10.133, 5.526, 15.963], [4.056, 5.72, 23.921], [0.554, 1.843, 22.453], [4.07, 8.528, 23.981], [5.394, 0.854, 16.423], [0.52, 6.798, 20.34], [5.809, 4.43, 23.549], [7.563, 8.529, 23.979], [5.814, 8.213, 22.158], [0.473, 7.869, 18.544], [0.545, 1.543, 20.322], [9.307, 5.689, 21.974], [2.342, 5.475, 19.867], [4.524, 5.231, 16.312], [9.317, 9.681, 23.55], [9.317, 8.211, 22.166], [2.406, 4.022, 18.381], [7.241, 4.262, 19.788], [5.908, 7.556, 15.094], [0.568, 8.526, 23.987], [4.127, 6.862, 20.273], [5.834, 0.173, 19.791], [1.877, 9.14, 16.013], [7.559, 1.845, 22.449], [5.816, 9.678, 23.55], [9.499, 1.374, 18.218], [0.441, 9.462, 19.98], [5.811, 0.436, 21.967], [7.555, 5.722, 23.927], [7.563, 7.096, 22.454], [4.06, 0.47, 23.923], [2.305, 2.957, 22.17], [9.312, 0.436, 21.963], [2.3, 5.685, 21.971], [2.984, 3.942, 14.14], [5.655, 2.31, 14.79], [3.747, 8.091, 16.411], [7.65, 6.74, 20.351], [0.558, 5.718, 23.932], [2.315, 9.679, 23.555], [7.6, 1.632, 20.145], [9.306, 2.963, 22.161], [9.26, 0.045, 16.636], [3.663, 10.49, 15.683], [2.639, 8.685, 14.207], [4.43, 8.931, 14.716], [3.836, 2.769, 18.742], [7.544, 1.327, 16.7], [0.911, 5.647, 14.376], [0.338, 3.924, 16.748], [5.356, 9.862, 17.895], [5.751, 6.827, 18.087], [7.597, 2.799, 18.305], [5.433, 0.467, 11.156], [7.658, 1.541, 14.063], [4.511, 3.743, 15.232], [3.948, 1.626, 20.31], [9.328, 9.246, 17.975], [4.33, 4.305, 19.792], [0.542, 0.196, 16.14], [7.467, 9.623, 19.941], [8.652, 10.04, 14.988], [7.386, 8.759, 13.582], [9.193, 3.733, 18.627], [6.321, 6.183, 16.299], [3.013, 10.312, 12.063], [5.302, 5.123, 11.613]]}, "structure_after_r2SCAN": {"cell_angstrom": [10.5, 10.5, 29.0], "elements": "Si O Si O O O O O O Si O O Si O O O Si O O O Si O O O Si O O O O O Si O Si Si Si Si Si Si O O O O O Si Si O O O Si O O Si O Si Si O O Si O Si O O O O Si O O O O O Si O O O O Hf O O O O Hf O O Hf O Hf Hf O O O O O Hf O Hf O Hf O Hf Hf Hf O Hf O Hf O Hf O Hf O O Hf O O Hf O Hf O O O O O O Hf Hf Hf Hf O O O O Hf O O O O O O O O O Hf O O Nb O O Nb Nb O O O O O Nb O Ca Nb O O O O O O Ca O Nb O O", "tags": "1101011001111011100000001111101011110001110010010010100110011011100100011222211212221212111121121112121222112221121122111211122112222222111122121111111111111111111111111", "positions_angstrom": [[7.609, 4.788, 13.644], [3.956, 2.632, 16.513], [9.562, 9.841, 6.3], [10.038, 6.869, 11.118], [8.583, 8.67, 5.692], [8.023, 6.219, 12.842], [1.123, 1.58, 11.682], [3.155, 3.699, 7.856], [9.185, 4.072, 5.596], [1.765, 4.986, 13.242], [1.928, 0.034, 9.662], [0.495, 9.411, 11.5], [7.925, 8.543, 9.361], [2.905, 9.26, 7.588], [4.032, 9.0, 10.012], [5.958, 3.474, 9.81], [2.644, 9.149, 9.173], [1.441, 1.63, 7.291], [7.373, 2.01, 5.775], [2.531, 6.176, 7.305], [7.741, 3.559, 6.227], [5.068, 5.57, 7.585], [2.299, 7.861, 5.365], [6.284, 1.317, 8.047], [1.6, 0.107, 11.261], [1.207, 3.068, 9.578], [9.542, 8.667, 9.338], [7.198, 3.679, 12.446], [7.756, 0.12, 12.225], [8.574, 0.166, 7.317], [4.421, 9.798, 11.403], [7.752, 3.458, 7.882], [3.687, 5.04, 11.18], [6.942, 2.52, 8.932], [6.562, 4.321, 11.054], [7.058, 0.471, 10.851], [7.122, 0.737, 6.79], [2.515, 6.272, 5.688], [0.587, 4.054, 7.311], [2.785, 5.851, 12.261], [3.19, 3.47, 11.191], [3.475, 5.631, 9.692], [2.121, 0.061, 5.387], [1.067, 1.28, 5.722], [8.477, 6.412, 11.272], [4.037, 5.784, 5.211], [10.129, 0.573, 5.388], [1.577, 7.966, 9.602], [3.575, 5.255, 8.14], [0.416, 9.106, 6.812], [7.883, 5.125, 10.491], [7.108, 8.424, 6.391], [8.82, 4.274, 14.521], [5.492, 5.781, 6.025], [1.964, 9.177, 6.262], [7.179, 9.892, 9.666], [5.021, 8.845, 12.57], [1.657, 3.068, 8.027], [7.347, 8.009, 7.951], [1.601, 3.038, 11.149], [7.594, 7.648, 10.7], [6.373, 9.893, 6.232], [0.889, 4.08, 12.17], [0.498, 7.747, 16.208], [0.189, 8.217, 10.406], [0.985, 2.749, 5.013], [1.237, 5.369, 5.14], [7.732, 1.807, 10.162], [6.233, 7.219, 5.759], [6.572, 4.59, 5.699], [0.334, 4.105, 5.71], [6.174, 4.975, 14.415], [5.586, 1.947, 18.239], [2.205, 8.278, 21.938], [0.442, 3.345, 23.754], [3.954, 7.164, 22.225], [5.699, 5.758, 21.74], [8.029, 6.391, 15.883], [3.882, 9.645, 19.791], [7.458, 0.538, 23.69], [5.839, 5.822, 19.672], [3.95, 3.349, 23.752], [0.448, 0.536, 23.696], [3.948, 1.914, 22.227], [2.188, 1.631, 18.202], [0.454, 7.162, 22.232], [9.126, 5.44, 19.646], [7.446, 3.347, 23.75], [0.499, 4.385, 19.822], [2.056, 9.398, 17.901], [5.885, 10.205, 14.69], [9.697, 6.31, 17.92], [9.196, 4.497, 23.327], [6.776, 4.099, 16.965], [3.892, 8.251, 18.26], [2.192, 0.501, 21.742], [9.1, 0.17, 19.658], [2.213, 6.93, 18.25], [0.499, 3.009, 18.309], [2.196, 4.496, 23.327], [2.037, 0.189, 19.646], [5.698, 3.029, 21.932], [10.037, 5.602, 15.818], [3.946, 5.788, 23.693], [0.444, 1.911, 22.225], [3.96, 8.597, 23.754], [5.275, 0.906, 16.227], [0.407, 6.864, 20.115], [5.699, 4.498, 23.321], [7.453, 8.597, 23.751], [5.704, 8.281, 21.93], [0.372, 7.949, 18.341], [0.433, 1.608, 20.09], [9.197, 5.757, 21.746], [2.231, 5.543, 19.642], [4.461, 5.261, 16.177], [9.207, 9.75, 23.323], [9.207, 8.279, 21.938], [2.298, 4.089, 18.174], [7.112, 4.332, 19.528], [5.793, 7.591, 14.902], [0.458, 8.594, 23.759], [4.012, 6.934, 20.046], [5.726, 0.25, 19.58], [1.771, 9.225, 15.801], [7.449, 1.913, 22.221], [5.707, 9.746, 23.322], [9.393, 1.434, 17.985], [0.343, 9.533, 19.78], [5.701, 0.504, 21.74], [7.445, 5.79, 23.699], [7.454, 7.164, 22.226], [3.95, 0.538, 23.695], [2.195, 3.025, 21.942], [9.202, 0.504, 21.735], [2.19, 5.753, 21.744], [2.873, 4.008, 14.025], [5.551, 2.363, 14.603], [3.633, 8.141, 16.206], [7.544, 6.803, 20.123], [0.448, 5.786, 23.704], [2.205, 9.747, 23.327], [7.507, 1.708, 19.923], [9.196, 3.032, 21.933], [9.167, 0.069, 16.439], [3.558, 10.548, 15.507], [2.546, 8.766, 13.998], [4.332, 8.977, 14.544], [3.736, 2.846, 18.521], [7.452, 1.351, 16.476], [0.817, 5.764, 14.239], [0.256, 3.991, 16.553], [5.245, 9.929, 17.692], [5.647, 6.912, 17.882], [7.513, 2.842, 18.069], [5.432, 0.544, 11.083], [7.556, 1.545, 13.942], [4.434, 3.805, 15.055], [3.858, 1.706, 20.087], [9.217, 9.297, 17.803], [4.227, 4.385, 19.56], [0.43, 0.276, 15.904], [7.355, 9.704, 19.734], [8.537, 10.008, 14.832], [7.306, 8.728, 13.441], [9.096, 3.784, 18.437], [6.221, 6.245, 16.118], [3.033, 10.416, 11.979], [5.269, 5.169, 11.552]]}, "run_times": ["melt and quench of 2 cells with the learned potential PET-MAD, 64 runs (169 atoms): 3,051 to 6,367 s each on 4 vCPUs (AMD EPYC).", "r²SCAN relaxation, 128 runs (169 atoms): 98 to 828 s each on 16 vCPUs (AMD EPYC, Intel Xeon).", "HSE06 single point, 3 runs (169 atoms): 492 to 898 s each on 16 vCPUs (AMD EPYC, Intel Xeon)."]}